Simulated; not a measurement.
{"formula": "MgGeO3", "space_group": "C2/c", "property": "point defect", "of": {"defect": "Ge on Mg's site", "site": ["Mg", "4e", 0, 0.0926, 0.25]}, "method": {"name": "DD-RSH-CAM supercell at one k-point, with the atoms held where r²SCAN left them after a search in PBEsol, and corrected for its size", "program": "VASP 6.6.1, with our DFT code for the band gap and the permittivities, and pydefect 0.10.1 for the correction", "known_error": "This sort of defect wasn't checked systematically, but donors' levels deeper than 0.1 eV were 0.4 eV from measured ones on average, and anion vacancies' 0.2 eV."}, "notes": ["Only the nearest neighbours are listed, so longer bonds may be left out.", "In our tests on nine oxides of Zn, Cd or main-group metals, DD-RSH-CAM's gap was always wider than the measured one, by 0.7 eV on average. So this gap may be too wide, and levels may lie nearer one edge or both than is given.", "The remaining notes are on the crystal's structure and ground state.", "The gap in r²SCAN is typically 20 to 30% too narrow, by our tests."], "caution": "Some of these results are doubtful; see the notes after them.", "values": {"host_band_gap_eV": 6.64, "stable_charges": [2, 0], "further_charges_may_be_stable": true, "transition_levels": [{"charges": "+2/0", "above_valence_band_eV": 4.82, "below_conduction_band_eV": 1.81}]}, "structure": {"cell": {"a": 9.604, "b": 8.931, "c": 5.163, "beta": 100.84}, "sites": [["Mg", "4e", 0, 0.0926, 0.25], ["Mg", "4e", 0, 0.7305, 0.25], ["Ge", "8f", 0.1997, 0.4052, 0.29], ["O", "8f", 0.116, 0.0904, 0.6309], ["O", "8f", 0.1172, 0.2566, 0.1182], ["O", "8f", 0.1389, 0.4302, 0.5981]], "relaxed_in": "r²SCAN", "starting_structure": "a measured one from the Crystallography Open Database"}, "ground_state": {"method": "r²SCAN", "program": "our DFT code", "energy_above_hull_meV_per_atom": 0, "magnetic_order": "none"}, "notes_on_the_results": {"notes": ["Charges from +2 to 0 were calculated, in a supercell of 80 atoms whose images lie 10.0 Å apart. There, at one mean-value k-point, away from Γ, VASP relaxed ten defect structures with PBEsol, and then, with r²SCAN, the best at each charge that the defect held. A relaxation stops, often at its first step in the second functional, once it is predicted to gain under 4 meV more in the first or 8 meV in the second, and that gain is counted. One that runs out of steps may have up to 50 meV left. The size correction (after Kumagai and Oba) uses a static permittivity of 7.5 to 9.0 by axis. Of two sites it is on the one that is lowest at a charge of +2, by 0.60 eV in PBEsol. Its other charges were started only there, and on another site its levels may differ.", "VASP then ran DD-RSH-CAM on three of the defect's structures and on the perfect cell, with the atoms held. Those are the states that were stable in r²SCAN or might become so, and the hybrid hasn't tested any other charge. The valence-band top is the perfect cell's highest level, moved by r²SCAN's step from its k-point to the true top, and the gap of 6.6 eV is DD-RSH-CAM's by our DFT code. DD-RSH-CAM's share of exact exchange falls from 100% at short range to 32% at long range, which is the inverse of the crystal's electronic permittivity, and is half way between at 0.3 Å.", "As the Fermi level rises through the gap, the defect's charge goes from +2 to 0. (+2/0) lies 4.82 eV above the valence-band top and 1.81 eV below the conduction-band bottom. It takes more than one electron at once (negative U), and there the charge +1 lies 0.39 eV higher. No negative state was found to be stable in the gap.", "Counting from the valence-band top, the study from r²SCAN's energies, in HSE06's gap of 4.6 eV, has (+2/0) at 3.36 eV. That puts (+2/0) 1.23 eV below HSE06's conduction-band bottom.", "At a charge of +2, it has 6 O at 1.90 to 1.97 Å, where Mg had 6 O at 2.04 to 2.13 Å. At a charge of 0, it has 6 O at 2.06 to 2.41 Å, where Mg had 6 O at 2.04 to 2.13 Å.", "At a charge of +2, DD-RSH-CAM leaves a force of 0.7 eV/Å, net of any in the perfect cell, on an atom, so that state might gain up to some tenths of an eV by relaxing.", "No run was made at a negative charge, since the search stops where PBEsol shows no level of the defect's own for more electrons, so such a state isn't ruled out."]}, "run_times": {"this_property": ["Our DFT code, r²SCAN DFPT permittivity and Born charges with their ground state (20 atoms, 48 k-points, further k-points of its own for the field's response): 17 s on 16 vCPUs (AMD EPYC).", "Our DFT code, RPA@r²SCAN dielectric matrix at one q-point with its ground state (20 atoms, 2 k-points, 907 empty bands, 150 eV screening cutoff): 16 s on 16 vCPUs (AMD EPYC).", "Our DFT code, DD-RSH-CAM single point (20 atoms, 30 k-points): 44 s on 16 vCPUs (AMD EPYC).", "Our DFT code, DD-RSH-CAM's screened stand-in single point with band energies (20 atoms, 30 k-points, bands at 1 k-point): 63 s on 16 vCPUs (AMD EPYC).", "Our DFT code, r²SCAN single point (20 atoms, 48 k-points): 9 s on 4 vCPUs (AMD EPYC).", "Our DFT code, HSE06 single point with band energies (20 atoms, 30 k-points, bands at 1 k-point): 48 s on 16 vCPUs (AMD EPYC).", "Our DFT code, r²SCAN single point with band energies (20 atoms, 90 k-points, bands at 4 k-points): 15 s on 4 vCPUs (AMD EPYC).", "Our DFT code, r²SCAN DFPT Γ-point phonons, permittivity and Born charges with their ground state (20 atoms, 48 k-points, further k-points of its own for the field's response): 42 s on 16 vCPUs (AMD EPYC).", "pydefect, finite-size charge corrections, 9 runs: 2 to 3 s each on 4 vCPUs, summing to 20 s.", "Its runs, timed or not, include those on the perfect crystal, and the semilocal search for the defect's structures."]}}